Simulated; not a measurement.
{"material": "amorphous Hf₅₄Si₃₃Al₁₃ oxide", "family": "amorphous high-κ oxides", "design": {"base": "Hf", "second": "Si", "second_percent": 33, "third": "Al", "third_percent": 13, "fourth": null, "fourth_percent": 0, "nitrogen": 0}, "nominal_atomic_percent": {"Al": 4.43, "Hf": 18.4, "O": 65.93, "Si": 11.24}, "method": "The learned potential PET-MAD-S 1.6 cooled 6 melts of about 98 atoms (starting temperature 3900 to 4500 K) at 86 to 99 K/ps, with its pressure corrected to DFT's, to 45% of their starting temperature, and then to 300 K in a few ps. r²SCAN+rVV10 then relaxed each glass's atoms and volume at 0 K. Springs kept the hot anions from pairing. So fast a quench leaves more disorder than a real glass has, and the composition may really crystallise or unmix. VASP then calculated the cells in r²SCAN+rVV10 at one k-point, without spin. A cell counts as relaxed if no force is over 0.15 eV/Å. A learned potential proposes how the ions follow a strain or a field, and directions in which it slides are pinned. That can leave one cell's modulus a fifth too high. The moduli are Voigt's averages, an upper bound. Neighbours are counted within 1.32 times the cation's usual distance to its three nearest anions, and their means are over the cations. The mean bond length averages each kind of bond's median. The formation energy is from the elements' crystals and molecules, whose runs had their own cutoff and k-meshes, with no correction. The electrons' responses are plain r²SCAN's. The spectrum is of independent electrons on a finer mesh, with the empty bands raised by HSE06's shift. Tauc's line is fitted where α is 30,000 to 200,000 per cm, and no gap is given where it ends well below the cells' lowest transitions. The index is at 633 nm, from ε∞ in a finite field, with that spectrum's dispersion.", "check_against_measurements": {"summary": "Against measurements on dense films and bulk glasses of oxides and oxynitrides, this method's mean error, and its root-mean-square error in a change, were: density 1% low and 5% (45 cases); Young's modulus 18% low and 21% (29 cases); index 1% high and 3% (34 cases); dielectric constant κ 3% low and 37% (76 cases); Tauc gap 13% low and 23% (31 cases, and 1 with no value). Over amorphous materials of all sorts, they were 1% high and 2% for 50 bond lengths, and 1% high and 13% for 53 coordination numbers. No formation energy or thermal conductivity was compared.", "properties": {"density": {"bar": "met", "least_change_taken_as_resolved": "12%"}, "Young's modulus": {"bar": "missed, with an error in a change of 21% (23% among films), against a bar of 11% and 64% for predicting no change", "least_change_taken_as_resolved": "26%"}, "refractive index": {"bar": "missed, with an error in a change of 4.1% among films, against a bar of 3.5% and 19% for predicting no change", "least_change_taken_as_resolved": "7%"}, "dielectric constant κ": {"bar": "missed, with an error in a change of 37% (45% among films), against a bar of 15% and 90% for predicting no change", "least_change_taken_as_resolved": "57%"}, "Tauc gap": {"bar": "missed, with an error in a change of 23%, against a bar of 9% and 39% for predicting no change", "least_change_taken_as_resolved": "26%"}, "mean bond length": {"bar": "missed, with an error in a change of 2.7% among films, against a bar of 2% and 22% for predicting no change", "least_change_taken_as_resolved": "4%"}, "mean coordination number": {"bar": "missed, with an error in a change of 13% (15% among films), against a bar of 10% and 69% for predicting no change", "least_change_taken_as_resolved": "17%"}}}, "density_g_per_cm3": {"mean": 5.975, "standard_error": 0.103, "cells": 6}, "youngs_modulus_gpa": {"mean": 103.064, "standard_error": 3.301, "cells": 6}, "refractive_index": {"mean": 1.798, "standard_error": 0.02, "cells": 4}, "static_dielectric_constant": {"mean": 10.355, "standard_error": 0.58, "cells": 4}, "tauc_gap_ev": {"mean": 5.956, "standard_error": 0.044, "cells": 4}, "mean_coordination": {"mean": 5.145, "standard_error": 0.029, "cells": 6}, "mean_bond_length_angstrom": {"mean": 1.944, "standard_error": 0.005, "cells": 6}, "formation_energy_ev_per_atom": {"mean": -3.362, "standard_error": 0.004, "cells": 6}, "reuss_lower_bound_on_youngs_modulus_gpa": 94.572, "neighbours": {"Al": {"O": {"number": 4.192, "median_distance_angstrom": 1.774}}, "Hf": {"O": {"number": 6.074, "median_distance_angstrom": 2.099}}, "O": {"Al": {"number": 0.282, "median_distance_angstrom": 1.774}, "Hf": {"number": 1.695, "median_distance_angstrom": 2.099}, "Si": {"number": 0.682, "median_distance_angstrom": 1.627}}, "Si": {"O": {"number": 4.0, "median_distance_angstrom": 1.627}}}, "spectrum": {"note": "Near and below the gap it includes the defect states that so fast a quench leaves.", "photon_energy_ev": [5.0, 5.5, 6.0, 6.5, 7.0, 7.5, 8.0, 8.5, 9.0], "epsilon_2": [0.0, 0.001, 0.042, 0.287, 0.995, 2.056, 2.887, 3.316, 3.466]}, "notes_on_the_results": {"remarks": ["HSE06's highest filled and lowest empty levels at Γ, which may be a defect's, lie 5.62, 5.20, 5.86, 5.77 eV apart in the cells. It puts the six levels on each side of the gap 1.15 eV further apart, on average, than r²SCAN does.", "Tauc's line is fitted to the cells' mean r²SCAN spectrum of independent electrons, raised by that much, where α is 30,000 to 200,000 cm⁻¹. α first reaches 10,000 cm⁻¹ at 6.10 eV and 100,000 cm⁻¹ at 6.80 eV.", "The cells' own indices are 1.835, 1.812, 1.742, 1.803, and those cells' mean density is 5.919 g/cm³."]}, "run_times": ["melt and quench on the learned potential PET-MAD-S 1.6 (with VASP's single points, to correct its pressure), 6 runs (97 to 102 atoms): 6,231 to 6,457 s each on 4 vCPUs (AMD EPYC).", "r²SCAN+rVV10 relaxation in VASP, 6 runs (97 to 102 atoms): 443 to 761 s each on 16 vCPUs (AMD EPYC).", "r²SCAN response to a field in VASP, 4 runs (97 to 102 atoms): 689 to 2,047 s each on 16 vCPUs (AMD EPYC, Intel Xeon).", "r²SCAN+rVV10 force constants in VASP, 4 runs (97 to 102 atoms): 595 to 648 s each on 16 vCPUs (AMD EPYC, Intel Xeon).", "r²SCAN+rVV10 elastic constants in VASP, 6 runs (97 to 102 atoms): 704 to 1,440 s each on 16 vCPUs (AMD EPYC, Intel Xeon).", "HSE06 levels in VASP, 4 runs (97 to 102 atoms): 222 to 338 s each on 16 vCPUs (AMD EPYC, Intel Xeon).", "r²SCAN optical spectrum in VASP, 4 runs (97 to 102 atoms): 472 to 716 s each on 16 vCPUs (AMD EPYC, Intel Xeon).", "r²SCAN response to a field in VASP (again, by damped steps, as the Born charges had missed their sum rule) (97 atoms): 1,391 s on 16 vCPUs (Intel Xeon)."]}